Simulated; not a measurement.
{"formula": "Y2Au5F21", "space_group": "P2/c", "property": "surface energy and band edges", "of": {"face": "(0 1 0)", "termination": "2 F, with 2 F at 1.03 Å, Au at 1.37 Å, 2 F at 2.71 Å, Au2F4 at 2.93 Å and 2 F at 3.92 Å beneath it as cut"}, "method": {"name": "r²SCAN on a slab, with HSE06 for the band edges that are marked so", "program": "dft", "known_error": "In our tests on ten faces, ionisation energies were on average 0.4 eV off in HSE06 and 0.8 in r²SCAN, and up to 1.1 and 1.7 too low (MgO), and seven faces' affinities 0.3 and 0.4 eV off on average, and up to 0.9 and 1.2; the surface energy is untested."}, "notes": ["The band edges are the crystal's own, and leave out the face's states in the gap.", "The cut isn't flat, but goes round some atoms.", "The cut breaks 3.7 Y–F (2.37 Å) bonds per nm², for the two new faces together.", "The slab is bare and stoichiometric. A learned potential (PET-OMat) chose its cut and starting positions, from which r²SCAN relaxed it, with its middle held. A reconstruction may have been missed.", "The remaining notes are on the crystal's structure and ground state.", "In our tests on compounds of Rh, Ir, Pd, Pt or Au with oxygen or a halogen, the gap in r²SCAN was typically 30 to 50% narrower than HSE06's, which may itself be too wide.", "With spin–orbit coupling a gap in r²SCAN is usually too narrow, so it needn't be nearer the real one than the gap without."], "caution": "Some of these results are doubtful; see the notes after them.", "structure": {"cell": {"a": 9.006, "b": 7.952, "c": 14.763, "beta": 126.43}, "sites": [["Y", "4g", 0.3137, 0.3296, 0.4983], ["Au", "2e", 0, 0.9738, 0.25], ["Au", "4g", 0.1931, 0.4387, 0.7072], ["Au", "4g", 0.3728, 0.1736, 0.0976], ["F", "2b", 0.5, 0.5, 0], ["F", "4g", 0.0342, 0.46, 0.416], ["F", "4g", 0.101, 0.1983, 0.8619], ["F", "4g", 0.1028, 0.1422, 0.369], ["F", "4g", 0.1939, 0.2953, 0.6018], ["F", "4g", 0.1922, 0.4145, 0.311], ["F", "4g", 0.2437, 0.1636, 0.1628], ["F", "4g", 0.3608, 0.417, 0.1056], ["F", "4g", 0.3789, 0.0681, 0.5913], ["F", "4g", 0.4135, 0.3198, 0.8224], ["F", "4g", 0.4826, 0.1739, 0.4621]], "relaxed_in": "r²SCAN", "starting_structure": "a measured one from the Crystallography Open Database", "slab": {"atoms": 168, "thickness_A": 23.9, "surface_cell": {"a": 9.01, "b": 11.88, "gamma": 88.8}}}, "values": {"surface_energy_J_per_m2": 0.28, "ionisation_energy_eV": 10.41, "electron_affinity_eV": 7.94, "ionisation_energy_hse06_eV": 11.66, "electron_affinity_hse06_eV": 7.51, "gap_at_face_eV": 1.1, "filled_surface_states_above_valence_top_eV": 1.26, "empty_surface_states_below_conduction_bottom_eV": 0.11, "tensile_surface_stress_averaged_over_directions_N_per_m": 0.1, "outer_atoms_move_out_from_slab_middle_A": {"F": -0.14}}, "ground_state": {"method": "r²SCAN", "program": "dft", "energy_above_hull_meV_per_atom": 0, "magnetic_order": "none"}, "notes_on_the_results": {"notes": ["The surface stress isn't converged with thickness: a thinner slab gives 0.4 N/m.", "The values leave out spin–orbit coupling, which takes the crystal's gap from 2.47 to 2.33 eV, and can move both band edges.", "The remaining notes are on the crystal's structure and ground state.", "The ground state's band edges weren't searched for again with spin–orbit coupling, so its gap with that may be too wide."]}, "run_times": {"this_property": ["The learned potential PET-OMat, first guess at the structure, which DFT may not use (56 atoms): 14 s on 4 vCPUs (AMD EPYC).", "The learned potential PET-OMat, screening and relaxations of candidate slabs, 5 runs: from 3.3 min (at most 128 atoms, 1 face) to 18 min (at most 128 atoms, 9 faces) on 16 vCPUs, summing to 41 min.", "r²SCAN relaxation in a fixed cell, 4 runs (cell with vacuum): from 3.0 min (112 atoms, 4 k-points, 7 steps) to 5.8 min (168 atoms, 6 k-points, 6 steps) on 16 vCPUs (Intel Xeon), summing to 17 min.", "r²SCAN single point, 16 runs: from 16 s (56 atoms, 18 k-points) to 21 min (168 atoms, 35 k-points, cell with vacuum) on 16 vCPUs (Intel Xeon), summing to 56 min.", "r²SCAN single point with band energies, 4 runs: from 14 s (56 atoms, 12 k-points, bands at 1 k-point) to 8.9 min (168 atoms, 12 k-points, bands at 14 k-points, cell with vacuum) on 16 vCPUs (Intel Xeon), summing to 15 min.", "HSE06 single point with band energies (56 atoms, 12 k-points, bands at 1 k-point): 58 s on 32 vCPUs (Intel Xeon).", "HSE06 single point, 2 runs (112 atoms, cell with vacuum): 2.6 min (2 k-points) and 8.9 min (4 k-points) on 16 vCPUs (Intel Xeon).", "Together these used 38 vCPU-hours.", "These runs were for 4 cuts of its faces together."]}}